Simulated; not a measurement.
{"formula": "AgScTe2", "space_group": "P-4m2", "property": "electric field gradients and quadrupole couplings", "method": {"name": "r²SCAN+rVV10", "program": "dft", "known_error": "In our tests on 74 crystals, 83 quadrupole couplings of various elements lay typically 10% from the measured ones, and within 25% four times in five, though small ones can be far off."}, "notes": ["The gradients are for atoms at rest. Vzz is the tensor's principal value of largest size. A coupling is the size of eQVzz/h, for the isotope's tabulated quadrupole moment Q (Stone, IAEA, INDC(NDS)-0833, 2021).", "Spin–orbit coupling is left out, which can move the gradients at and beside Te. In our tests it moved some heavy elements' by next to nothing, and Bi's in Bi₂Se₃ by over half.", "The remaining notes are on the crystal's structure and ground state.", "r²SCAN+rVV10 puts Cu's and Ag's filled d levels too high, so such a compound's gap is typically 0.6 to 1.1 eV too narrow, and can close.", "With spin–orbit coupling a gap in r²SCAN+rVV10 is usually too narrow, so it needn't be nearer the real one than the gap without."], "caution": "The crystal's structure or ground state is in some doubt; see the notes after the results.", "values": {"sites": {"Ag": {"Vzz_1e21_V_per_m2": 1.79, "asymmetry": 0.0}, "Sc": {"Vzz_1e21_V_per_m2": 1.36, "asymmetry": 0.0, "Vzz_axis": "along c", "isotope": "45Sc", "quadrupole_coupling_size_MHz": 7.24, "highest_NQR_line_MHz": 1.55}, "Te": {"Vzz_1e21_V_per_m2": 17.8, "asymmetry": 0.68}}}, "structure": {"cell": {"a": 4.544, "c": 6.036}, "sites": [["Ag", "1a", 0, 0, 0], ["Sc", "1b", 0.5, 0.5, 0], ["Te", "2g", 0, 0.5, 0.2759]], "relaxed_in": "r²SCAN+rVV10", "starting_structure": "a calculated one from the Alexandria database"}, "ground_state": {"method": "r²SCAN+rVV10", "program": "dft", "energy_above_hull_meV_per_atom": 101, "magnetic_order": "none"}, "notes_on_the_results": {"notes": ["The remaining notes are on the crystal's structure and ground state.", "Another structure of this formula, one built by analogy with a form of AgScSe₂, in space group P-3m1, lies 97 meV per atom below the crystal."]}, "run_times": {"this_property": ["r²SCAN+rVV10 single point with electric field gradients (4 atoms, 294 k-points): 9 s on 4 vCPUs (AMD EPYC)."]}}